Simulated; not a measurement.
{"material": "amorphous GaScO₃ on GaN", "family": "amorphous insulators on GaN and silicon carbide", "design": {"channel": "GaN", "host": "Ga", "guest": "Sc", "share": 0.5, "nitrogen": 0}, "what": "one cell of amorphous GaScO₃", "formula": "Ga23Sc23O69", "method": "Quenched from the melt with the learned potential PET-MAD, which also gave the vibrations, and relaxed with its cell in r²SCAN (our DFT code). The gap with vibrations is from one snapshot, so its difference from the gap at rest is noisy. A gap is at Γ. It passes over one filled level for every 20 anions, and up to as many empty ones that are spread over fewer than ten atoms. The optical permittivity is from r²SCAN in VASP.", "check_against_measurements": {"summary": "Barriers for holes were compared with 18 photoemission values from three groups, mostly of simple oxides on GaN. A change of insulator within one group's values was 0.63 eV off, against 1.03 eV for predicting no change, but among the metal oxides alone it was hardly better than predicting no change. Barriers for electrons failed the same check (1.6 eV off, no better than no change), and oxynitrides, the interface's own dipole and the other properties are unchecked.", "properties": {"barrier for holes": {"bar": "missed, with an error in a change of 0.63 eV, where 0.5 was allowed and predicting no change gives 1.03", "least_change_taken_as_resolved": "0.65 eV"}}, "failed": {"barrier for electrons": "an error in a change of 1.63 eV, against a bar of 0.50 and 1.60 for predicting no change"}}, "known_limit": "Against 12 measured cases on GaN and SiC, ten of this method's conduction edges were within about 0.8 eV, as often high as low. MgO's was about 3 eV too low, and that of an oxide of Al and Ti 1.5 eV too high. So a change in the barrier for electrons between insulators was no better than predicting none.", "caveats": ["By our own rule, a cell is partly crystallised if its cations' strongest Bragg peak is over half a perfect crystal's. Glassy ones have 0.15 to 0.4 of it, and some lie between.", "The hybrid's gaps of these glasses can miss those of real films by about 2 eV either way. Silica's is 9.9 eV against a measured 8.9 (Afanas'ev and Stesmans, 2000), and MgO's barriers on GaN are 2.3 eV for holes and 0.1 for electrons, against a measured 1.2 and 2.8 (Supardan and colleagues, 2019)."], "quench_ps": 15.0, "partly_crystallised": false, "density_g_cm3": 4.149, "optical_permittivity_zz": 3.535, "gap_ev": {"r2scan": 3.86, "hse06": 4.954, "dielectric_dependent_pbe0": 6.014, "dielectric_dependent_pbe0_with_vibrations": 5.469}, "cations": {"Ga": {"anions_around": 4.304, "median_bond_angstrom": 1.867}, "Sc": {"anions_around": 5.739, "median_bond_angstrom": 2.112}}, "largest_force_left_ev_angstrom": 0.04, "structure_from_learned_potential": {"lattice_angstrom": [[11.444, 0.0, 0.0], [0.0, 11.444, 0.0], [0.0, 0.0, 11.444]], "sites_fractional": [["Ga", 0.9028, 0.1423, 0.53], ["O", 0.3601, 0.1129, 0.9027], ["O", 0.425, 0.2493, 0.3776], ["O", 0.0096, 0.4441, 0.5824], ["O", 0.3449, 0.1558, 0.6474], ["O", 0.1595, 0.2338, 0.351], ["Ga", 0.3345, 0.3493, 0.1039], ["Ga", 0.9548, 0.0833, 0.8486], ["O", 0.0657, 0.6149, 0.9514], ["Sc", 0.8814, 0.8663, 0.6604], ["O", 0.3428, 0.0036, 0.1668], ["O", 0.3442, 0.8172, 0.0194], ["Sc", 0.3043, 0.1313, 0.3089], ["Sc", 0.5053, 0.4199, 0.3132], ["Sc", 0.7422, 0.6078, 0.6541], ["O", 0.028, 0.3936, 0.0359], ["O", 0.0637, 0.8593, 0.0407], ["Sc", 0.2145, 0.8762, 0.1405], ["O", 0.9117, 0.6751, 0.6149], ["O", 0.8474, 0.2704, 0.4331], ["Ga", 0.5785, 0.1611, 0.3882], ["Ga", 0.9753, 0.745, 0.9799], ["O", 0.4431, 0.8233, 0.5057], ["O", 0.2384, 0.0131, 0.4335], ["Ga", 0.9256, 0.5165, 0.9992], ["Ga", 0.424, 0.7338, 0.9044], ["O", 0.6039, 0.4856, 0.1724], ["O", 0.7162, 0.0822, 0.3307], ["O", 0.8482, 0.9978, 0.7711], ["O", 0.0139, 0.5784, 0.3678], ["O", 0.1833, 0.5647, 0.7426], ["O", 0.117, 0.7811, 0.7606], ["O", 0.5336, 0.0033, 0.0424], ["O", 0.5981, 0.2009, 0.5502], ["Sc", 0.0153, 0.6348, 0.7594], ["Sc", 0.3774, 0.0019, 0.558], ["O", 0.5405, 0.4185, 0.4978], ["O", 0.6809, 0.8301, 0.3319], ["O", 0.2662, 0.3645, 0.5382], ["Ga", 0.9275, 0.5522, 0.4955], ["Ga", 0.0941, 0.9435, 0.4623], ["O", 0.0355, 0.209, 0.5998], ["Sc", 0.3327, 0.7224, 0.3828], ["O", 0.3754, 0.4781, 0.1868], ["O", 0.7169, 0.8013, 0.6985], ["O", 0.4769, 0.2583, 0.0936], ["Sc", 0.7411, 0.7694, 0.1494], ["Ga", 0.0769, 0.7203, 0.368], ["O", 0.9751, 0.0625, 0.4023], ["O", 0.035, 0.953, 0.6123], ["Ga", 0.535, 0.8758, 0.3763], ["Ga", 0.9707, 0.9687, 0.1154], ["Sc", 0.6311, 0.337, 0.0814], ["Sc", 0.9017, 0.2633, 0.0334], ["O", 0.9299, 0.2194, 0.2065], ["Ga", 0.4348, 0.4452, 0.8742], ["O", 0.5332, 0.9846, 0.6694], ["O", 0.1373, 0.3231, 0.7821], ["Sc", 0.7204, 0.3479, 0.5439], ["Ga", 0.7247, 0.7742, 0.8637], ["Ga", 0.4865, 0.5694, 0.5132], ["O", 0.8981, 0.762, 0.8386], ["Ga", 0.4654, 0.8734, 0.1187], ["O", 0.0996, 0.0183, 0.1985], ["O", 0.4068, 0.4119, 0.7197], ["O", 0.6443, 0.0916, 0.8507], ["O", 0.3294, 0.5999, 0.5482], ["O", 0.4433, 0.585, 0.9621], ["O", 0.5647, 0.7342, 0.1107], ["O", 0.7463, 0.4286, 0.7061], ["O", 0.3007, 0.3881, 0.9495], ["O", 0.7919, 0.4145, 0.9989], ["O", 0.5476, 0.8331, 0.8585], ["O", 0.5774, 0.385, 0.9131], ["O", 0.948, 0.4831, 0.8264], ["O", 0.1147, 0.0609, 0.8274], ["Sc", 0.2542, 0.7323, 0.6569], ["O", 0.642, 0.2958, 0.2984], ["Sc", 0.2427, 0.1864, 0.7883], ["Sc", 0.8188, 0.9395, 0.3688], ["Sc", 0.6998, 0.0806, 0.6762], ["O", 0.4249, 0.823, 0.2697], ["O", 0.9079, 0.0664, 0.0063], ["Sc", 0.106, 0.323, 0.4939], ["Sc", 0.1352, 0.4479, 0.9022], ["O", 0.3975, 0.7078, 0.75], ["O", 0.482, 0.0295, 0.3978], ["O", 0.5872, 0.6501, 0.5977], ["O", 0.9214, 0.2373, 0.8626], ["O", 0.2672, 0.2117, 0.1439], ["O", 0.291, 0.915, 0.683], ["O", 0.4627, 0.5964, 0.3563], ["O", 0.8668, 0.6575, 0.0711], ["Ga", 0.3913, 0.1207, 0.0619], ["Ga", 0.048, 0.147, 0.2833], ["O", 0.1953, 0.7512, 0.2596], ["O", 0.8495, 0.9057, 0.195], ["Sc", 0.536, 0.8008, 0.6711], ["O", 0.9781, 0.8422, 0.3973], ["Ga", 0.7121, 0.4561, 0.86], ["O", 0.773, 0.515, 0.4987], ["Ga", 0.1401, 0.9357, 0.7322], ["Ga", 0.7891, 0.2207, 0.2872], ["Sc", 0.9512, 0.3327, 0.7184], ["Ga", 0.4911, 0.5867, 0.1217], ["O", 0.6978, 0.615, 0.8393], ["O", 0.1839, 0.7726, 0.4887], ["O", 0.7358, 0.1981, 0.0888], ["O", 0.8097, 0.2177, 0.6486], ["Ga", 0.2746, 0.478, 0.6483], ["Sc", 0.495, 0.0082, 0.8456], ["O", 0.7426, 0.8613, 0.9987], ["Sc", 0.7118, 0.0428, 0.0041], ["Sc", 0.4305, 0.2896, 0.5661], ["O", 0.8023, 0.9923, 0.5467]]}, "structure_after_r2scan": {"lattice_angstrom": [[11.361, 0.108, 0.081], [0.108, 11.503, 0.073], [0.081, 0.073, 11.461]], "sites_fractional": [["Ga", 0.9076, 0.1395, 0.5338], ["O", 0.3568, 0.1143, 0.902], ["O", 0.4252, 0.2523, 0.3781], ["O", 0.0106, 0.4421, 0.5825], ["O", 0.3442, 0.1553, 0.6434], ["O", 0.1583, 0.2306, 0.3513], ["Ga", 0.3329, 0.3514, 0.1072], ["Ga", 0.9522, 0.0813, 0.8464], ["O", 0.0631, 0.6123, 0.9519], ["Sc", 0.8825, 0.8652, 0.6614], ["O", 0.3414, 0.0054, 0.1661], ["O", 0.3452, 0.8205, 0.0198], ["Sc", 0.3074, 0.1315, 0.3094], ["Sc", 0.505, 0.4216, 0.3129], ["Sc", 0.7428, 0.6082, 0.6549], ["O", 0.0263, 0.3902, 0.0358], ["O", 0.0639, 0.8547, 0.0425], ["Sc", 0.2147, 0.8784, 0.1404], ["O", 0.913, 0.6738, 0.6157], ["O", 0.8522, 0.2724, 0.4367], ["Ga", 0.5791, 0.1627, 0.3874], ["Ga", 0.974, 0.7437, 0.9829], ["O", 0.4447, 0.825, 0.5063], ["O", 0.2398, 0.0117, 0.4316], ["Ga", 0.9236, 0.5154, 0.003], ["Ga", 0.4255, 0.7344, 0.9063], ["O", 0.6041, 0.4843, 0.1723], ["O", 0.7198, 0.0852, 0.3327], ["O", 0.8467, 0.9949, 0.7731], ["O", 0.0211, 0.5795, 0.3713], ["O", 0.1826, 0.5653, 0.7432], ["O", 0.1103, 0.7823, 0.7561], ["O", 0.5333, 0.0032, 0.0397], ["O", 0.5998, 0.2007, 0.5484], ["Sc", 0.0136, 0.6339, 0.7622], ["Sc", 0.3767, 0.0014, 0.5575], ["O", 0.5429, 0.4184, 0.4983], ["O", 0.6819, 0.8325, 0.3316], ["O", 0.2654, 0.3668, 0.5364], ["Ga", 0.9301, 0.5534, 0.4972], ["Ga", 0.0955, 0.9422, 0.4609], ["O", 0.0385, 0.2086, 0.6023], ["Sc", 0.3355, 0.7253, 0.3832], ["O", 0.3755, 0.4785, 0.1882], ["O", 0.7175, 0.7998, 0.6975], ["O", 0.4753, 0.2575, 0.0931], ["Sc", 0.7404, 0.7706, 0.1501], ["Ga", 0.0804, 0.7211, 0.369], ["O", 0.9761, 0.0633, 0.4017], ["O", 0.0336, 0.9575, 0.6099], ["Ga", 0.5351, 0.8791, 0.376], ["Ga", 0.9701, 0.9669, 0.1144], ["Sc", 0.6301, 0.335, 0.0809], ["Sc", 0.9001, 0.2603, 0.0315], ["O", 0.9278, 0.2191, 0.2051], ["Ga", 0.4338, 0.4463, 0.8737], ["O", 0.5316, 0.9833, 0.6684], ["O", 0.139, 0.3242, 0.7818], ["Sc", 0.7222, 0.3491, 0.5465], ["Ga", 0.7229, 0.7734, 0.8648], ["Ga", 0.489, 0.5691, 0.5142], ["O", 0.8956, 0.7593, 0.8419], ["Ga", 0.4662, 0.8745, 0.118], ["O", 0.0977, 0.018, 0.1955], ["O", 0.4046, 0.4097, 0.7208], ["O", 0.6403, 0.0905, 0.8457], ["O", 0.331, 0.5998, 0.5516], ["O", 0.4429, 0.5852, 0.9626], ["O", 0.5641, 0.7326, 0.1097], ["O", 0.7498, 0.4284, 0.7077], ["O", 0.3004, 0.3928, 0.9533], ["O", 0.7911, 0.4149, 0.001], ["O", 0.5486, 0.8327, 0.8585], ["O", 0.5779, 0.3866, 0.9127], ["O", 0.947, 0.4824, 0.8275], ["O", 0.1133, 0.0592, 0.825], ["Sc", 0.2537, 0.7307, 0.6585], ["O", 0.6436, 0.2957, 0.295], ["Sc", 0.2391, 0.1838, 0.784], ["Sc", 0.8199, 0.9392, 0.3684], ["Sc", 0.6966, 0.08, 0.6727], ["O", 0.4272, 0.8269, 0.2708], ["O", 0.9084, 0.0643, 0.0045], ["Sc", 0.1064, 0.3214, 0.4925], ["Sc", 0.1343, 0.4461, 0.9036], ["O", 0.3969, 0.7111, 0.753], ["O", 0.482, 0.0329, 0.3962], ["O", 0.5864, 0.649, 0.5992], ["O", 0.9207, 0.2352, 0.861], ["O", 0.265, 0.2142, 0.1458], ["O", 0.2897, 0.914, 0.6817], ["O", 0.4633, 0.5963, 0.3576], ["O", 0.8648, 0.6561, 0.075], ["Ga", 0.3887, 0.1228, 0.0605], ["Ga", 0.049, 0.1467, 0.2805], ["O", 0.1997, 0.7525, 0.2602], ["O", 0.8493, 0.904, 0.1948], ["Sc", 0.5361, 0.8006, 0.6711], ["O", 0.9793, 0.8428, 0.3981], ["Ga", 0.714, 0.4574, 0.8617], ["O", 0.7754, 0.5159, 0.4997], ["Ga", 0.1376, 0.9357, 0.7296], ["Ga", 0.793, 0.2238, 0.2953], ["Sc", 0.9498, 0.3338, 0.7191], ["Ga", 0.4915, 0.5862, 0.1199], ["O", 0.6972, 0.6153, 0.8388], ["O", 0.1852, 0.7751, 0.489], ["O", 0.7335, 0.1957, 0.0774], ["O", 0.8098, 0.2158, 0.6493], ["Ga", 0.2722, 0.4762, 0.6481], ["Sc", 0.4924, 0.0077, 0.8447], ["O", 0.7416, 0.8607, 0.9987], ["Sc", 0.7118, 0.0423, 0.9974], ["Sc", 0.4299, 0.2896, 0.5645], ["O", 0.8028, 0.9907, 0.5474]]}, "run_times": ["r²SCAN and HSE06 on the channel's crystal in our DFT code (4 atoms): 11 s on 16 vCPUs (Intel Xeon).", "melt, quench and vibrations of the glass with PET-MAD, 6 runs (115 atoms): 1,742 to 2,979 s each on 4 vCPUs (AMD EPYC, Intel Xeon).", "r²SCAN relaxation of the glass in our DFT code, 6 runs (115 atoms): 110 to 466 s each on 16 vCPUs (AMD EPYC, Intel Xeon).", "levels of the glass in our DFT code, once with HSE06 and twice with dielectric-dependent PBE0, 6 runs (115 atoms): 327 to 579 s each on 16 vCPUs (AMD EPYC).", "melt and quench of the insulator on the channel with PET-MAD, 10 runs (297 atoms): 629 to 1,609 s each on 16 vCPUs (AMD EPYC, Intel Xeon).", "r²SCAN relaxation of the stack in our DFT code, 10 runs (387 atoms): 337 to 1,281 s each on 16 vCPUs (Intel Xeon)."]}